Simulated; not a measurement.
{"formula": "Mo5O14", "space_group": "P-1", "property": "effective masses", "method": {"name": "r²SCAN+U without spin–orbit coupling or phonons, as the bare bands' conductivity masses, averaged over each edge's carriers at 300 K", "program": "The DFT code and BoltzTraP2 26.3.1", "known_error": "We have no test on magnets, whose masses depend strongly on the functional and the U."}, "notes": ["A carrier's mass is the harmonic mean over directions.", "The distance to the next band is the least at one k-point, among the states within 0.1 eV of the edge.", "The moments are held in their order, which a real crystal may have lost at 300 K. Another order, even of nearly the same energy, can halve or double a heavy mass.", "Values are capped at 50 mₑ. A heavier mass is only rough, and the interpolation's noise can make it far too light.", "These masses can depend strongly on the U, and with the same U two codes differed by a quarter in one of our tests. Real carriers in such a crystal may hop as small polarons, which are left out.", "The remaining notes are on the crystal's structure and ground state.", "The gap in r²SCAN+U may be too narrow, but a U on Mo or W can also open a gap in a crystal that is really a metal.", "r²SCAN+U can choose the wrong magnetic order, or give one to a crystal that really has none.", "With a U, an order of the d orbitals can distort a crystal far more than it really does."], "values": {"electron_mass_mₑ": 1.5, "electron_masses_by_direction_mₑ": {"along [110]": 0.53, "at 12° from [1−10]": 12, "along c": "over 50"}, "electron_density_of_states_mass_mₑ": 3.5, "effective_density_of_conduction_states_at_300_K_per_cm3": 1.7e+20, "distance_to_the_next_conduction_band_of_its_spin_eV": 0.0, "hole_mass_mₑ": 1.2, "hole_masses_by_direction_mₑ": {"along [1−10]": 0.44, "at 13° from [110]": 6.7, "along c": "over 50"}, "hole_density_of_states_mass_mₑ": 2.9, "effective_density_of_valence_states_at_300_K_per_cm3": 1.2e+20, "distance_to_the_next_valence_band_of_its_spin_eV": 0.0}, "structure": {"cell": {"a": 5.479, "b": 6.744, "c": 30.921, "alpha": 91.07, "beta": 90.09, "gamma": 90.07}, "sites": [["Mo", "2i", 0.2261, 0.1998, 0.0349], ["Mo", "2i", 0.2318, 0.5462, 0.1306], ["Mo", "2i", 0.2403, 0.9087, 0.2255], ["Mo", "2i", 0.2423, 0.6273, 0.4179], ["Mo", "2i", 0.2471, 0.2774, 0.3188], ["Mo", "2i", 0.2572, 0.1258, 0.9178], ["Mo", "2i", 0.2592, 0.7723, 0.8194], ["Mo", "2i", 0.2618, 0.3958, 0.7278], ["Mo", "2i", 0.266, 0.0445, 0.6309], ["Mo", "2i", 0.2744, 0.6991, 0.5349], ["O", "2i", 0.0039, 0.0964, 0.197], ["O", "2i", 0.0136, 0.7495, 0.0951], ["O", "2i", 0.0171, 0.7888, 0.3996], ["O", "2i", 0.0199, 0.4349, 0.2986], ["O", "2i", 0.0355, 0.5873, 0.8566], ["O", "2i", 0.037, 0.2413, 0.7507], ["O", "2i", 0.0399, 0.8828, 0.6489], ["O", "2i", 0.0418, 0.5357, 0.5493], ["O", "2i", 0.0566, 0.9178, 0.9564], ["O", "2i", 0.2338, 0.4404, 0.3773], ["O", "2i", 0.2365, 0.7249, 0.1729], ["O", "2i", 0.2422, 0.4155, 0.0679], ["O", "2i", 0.2428, 0.0913, 0.2777], ["O", "2i", 0.2436, 0.765, 0.4798], ["O", "2i", 0.2573, 0.2647, 0.9797], ["O", "2i", 0.2578, 0.9143, 0.5681], ["O", "2i", 0.2617, 0.9397, 0.877], ["O", "2i", 0.2653, 0.5851, 0.7773], ["O", "2i", 0.2678, 0.2241, 0.6733], ["O", "2i", 0.443, 0.4181, 0.4563], ["O", "2i", 0.4582, 0.3821, 0.1486], ["O", "2i", 0.459, 0.0373, 0.0496], ["O", "2i", 0.4651, 0.0878, 0.3571], ["O", "2i", 0.4658, 0.7285, 0.2532], ["O", "2i", 0.4818, 0.2875, 0.8996], ["O", "2i", 0.4831, 0.9348, 0.799], ["O", "2i", 0.4839, 0.5932, 0.6955], ["O", "2i", 0.4869, 0.2488, 0.5951]], "relaxed_in": "r²SCAN+U (U = 2.7 eV on Mo)", "starting_structure": "a calculated one from the Materials Project"}, "ground_state": {"method": "r²SCAN+U", "program": "dft", "energy_above_hull_meV_per_atom": 6, "magnetic_order": "antiferromagnetic"}, "notes_on_the_results": {"notes": ["Electrons: 0.53 mₑ along [110], 11.7 at 12° from [1−10] and 150 along c, with a harmonic mean of 1.51. Their density-of-states mass, with all bands and valleys, is 3.54 mₑ. At the edge's own wavevector, the next band of its spin lies 0.02 eV higher. Among the states within 0.1 eV of the edge, that vertical distance falls to zero.", "Holes: 0.44 mₑ along [1−10], 6.68 at 13° from [110] and 2400 along c, with a harmonic mean of 1.25. Their density-of-states mass, with all bands and valleys, is 2.86 mₑ. Two bands of one spin meet at the edge, to within 5 meV.", "The magnetic cell is twice as large as the crystal's primitive cell. That folds the bands, so the next band can be the same one, brought from another wavevector.", "The remaining notes are on the crystal's structure and ground state.", "The crystal's relaxation began in space group P2_1/c with 76 atoms in the primitive cell, and didn't keep that symmetry."]}, "run_times": {"this_property": ["r²SCAN+U single point with band energies, 15 runs (152 atoms, 24 k-points, spin-polarised): from 4.6 min (bands at 16 k-points) to 44 min (bands at 104 k-points) on 16 vCPUs, summing to 4.0 h.", "BoltzTraP2, band interpolation and Boltzmann transport (152 atoms, 32 bands, 666 irreducible k-points): 16 s on 4 vCPUs (Intel Xeon).", "Together these used 65 vCPU-hours."]}}